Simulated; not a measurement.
{"property": "how strain changes a hop's barrier", "host": "bixbyite Y2O3", "formula": "Y2O3", "defect": "an interstitial Ta", "symbol": "Ta_i", "method": "Plane-wave PAW DFT, in a supercell of 160 sites with one k-point away from Γ, Gaussian smearing of 0.01 eV and no symmetry, at 0 K and without vibrations, dispersion or spin–orbit coupling. The starts are the lowest form and the highest saddle of the lowest path for long-range travel that a search with elastic bands had found in r²SCAN, without strain and with an older build. r²SCAN relaxed the atoms to 0.005 eV/Å without strain, and to 0.01 at each strain of the series. The saddle, to twice those forces, came from a minimum-mode search that tested its curvature and order once but not its ends, and was mostly followed by relaxations across that mode and our own Newton steps along it. HSE06 and PBEsol each moved the atoms again, without strain. Each method has its own lattice and elastic constants, and its cutoff's middle is 570 eV in r²SCAN, 510 eV in HSE06 and 510 eV in PBEsol. Each relaxed cell was searched for lower electronic states, with an open shell's net spin held. A strained one starts from the unstrained structure and magnetic order, so another form may come lower under strain. Dipoles come from the stress less the perfect supercell's, averaged over the defect's own symmetry. Charged formation energies have Kumagai and Oba's correction, with r²SCAN's static permittivity and its slope in the strain. Their dipoles take the band edge's own slope, in place of the program's estimated offset. A barrier is a plain difference of energies.", "known_error": "This kind missed its check against measurements. The main methods missed five measured migration volumes, all small, by 93% of their mean size on average. Only one was in a host with a gap, germanium, where r²SCAN has the right sign but over twice the size. No saddle's anisotropy was checked. A migration volume can depend on the supercell's size, mostly in oxides and Ge. In r²SCAN a larger supercell changed 13 of 77 migration volumes by over 10% and 0.5 Å³, with a median of 19% among those. Ten of them were among the 32 in oxides, and two among the five in Ge.", "definitions": "Strain and stress are positive in tension. The conventional cell's a lies along x and its b in the plane of x and y, and tensors are listed as xx, yy, zz, yz, xz and xy. The elastic dipole is minus the formation energy's slope in the strain, with the atoms' chemical potentials fixed. The relaxation volume is that energy's slope in the pressure, where 1 Å³ is 6.24 meV/GPa. It's the crystal's change of volume at a fixed number of sites. An atom's listed neighbours are only its nearest, and may leave out bonds that are over about a tenth longer. A charged defect's values depend on where its electrons go, and have the Fermi level tied to the valence band's top unless they name the conduction band. Where a strain splits either edge, dipoles and slopes take its mean. The barrier is the saddle's energy over the lowest form's, which needn't lie beside it, and leaves out the defect's formation. The migration dipole is the saddle's less the mean over the lowest form's orientations, and a positive migration volume means that pressure raises the barrier. Under biaxial strain the crystal is a film on the named plane with a free face, and under uniaxial stress a bar along the named direction with free sides, both by linear elasticity. Slopes are for the printed orientation under each equivalent plane or direction. The series takes at each sign the one that lowers the energy most, as if the defect could turn, and does so for the form and the saddle separately, so it gives the easiest copy of this hop, which needn't be enough for long-range travel. The barrier's slopes hold only while a strain splits the lowest form's orientations by less than kT.", "notes": ["By the search, a change of spin on the way could lower the barrier.", "This charge needn't be the stable one at a given Fermi level.", "All the methods share a supercell and k-point that needn't have the host's symmetry. Where an unpaired electron has nearly equal orbitals to choose from, that can pick one or turn the dipole."], "host_crystal": {"space_group": "Ia-3", "a_b_c_Å": {"r²SCAN": [10.609, 10.609, 10.609], "HSE06": [10.587, 10.587, 10.587], "PBEsol": [10.544, 10.544, 10.544]}, "volume_per_atom_Å3": {"r²SCAN": 14.93, "HSE06": 14.83, "PBEsol": 14.65}, "bulk_modulus_GPa": {"r²SCAN": 149, "HSE06": 149, "PBEsol": 149}, "elastic_constants_in_r²SCAN_GPa": {"C11": 223, "C12": 112, "C44": 75}, "band_gap_eV": {"r²SCAN": 4.67, "HSE06": 5.69, "PBEsol": 4.12}, "gap_under_pressure_meV_per_GPa": {"r²SCAN": 27.2, "HSE06": 28.9, "PBEsol": 25.6}}, "lowest_form": {"charge": 2, "net_spin_μB": 3, "structure_in_r²SCAN": {"point_group_within_0.04_Å": "-3", "in_words": "One Ta lies between the sites, with 6 O at 2.21 Å and 6 Y at 2.88 Å. The largest moments, in μB, are 1.74 on Ta, 0.11 on Y, 0.11 on Y and 0.11 on Y.", "nearest_atoms_Å": ["Ta 0.00 0.00 0.00", "O -1.23 1.10 1.46", "O -1.46 -1.23 -1.10", "O 1.10 -1.46 1.23", "O 1.23 -1.10 -1.46", "O 1.46 1.23 1.10", "O -1.10 1.46 -1.23", "Y 0.01 -2.87 -0.33", "Y -2.87 0.33 -0.01", "Y -0.33 -0.01 -2.87", "Y -0.01 2.87 0.33", "Y 2.87 -0.33 0.01", "Y 0.33 0.01 2.87"]}, "Bader_charges_and_volumes_in_r²SCAN": "Ta +1.54 e and 15.0 Å³; the perfect host's O -1.47 e and 16.2 Å³; the perfect host's Y +2.21 e and 12.9 Å³", "elastic_dipole_eV": {"r²SCAN": [12.3, 12.3, 12.3, -1.4, -1.4, 1.4], "HSE06": [12.2, 12.2, 12.2, -1.3, -1.3, 1.3], "PBEsol": [12.3, 12.3, 12.3, -1.6, -1.6, 1.6]}, "relaxation_volume_Å3": {"r²SCAN": 13.2, "HSE06": 13.1, "PBEsol": 13.3}, "relaxation_volume_with_the_Fermi_level_at_the_conduction_band_Å3": {"r²SCAN": 21.9, "HSE06": 22.4, "PBEsol": 21.5}}, "saddle": {"charge": 2, "net_spin_μB": 3, "structure_in_r²SCAN": {"point_group_within_0.04_Å": "1", "in_words": "One Ta lies between the sites, with 4 O at 2.01 to 2.27 Å and 1 Y at 2.87 Å. One Y lies between the sites, with 4 O at 2.14 to 2.27 Å, 1 O at 2.52 Å and 1 Ta at 2.92 Å. A site of Y, which in the perfect crystal has 6 neighbours at a mean 2.28 Å, is empty, with 2 O at 1.79 to 1.84 Å, 1 O at 2.39 Å and 3 O at 2.57 to 2.71 Å from its middle. The host's other largest moves are O by 0.50 Å, O by 0.46 Å, O by 0.43 Å and O by 0.42 Å. The largest moments, in μB, are 1.75 on Ta, 0.19 on Y and 0.12 on Y.", "nearest_atoms_Å": ["Y -0.49 1.24 0.42", "Ta 0.47 -1.40 -0.40", "O 1.14 1.00 -1.14", "O -1.11 -0.76 1.09", "O 1.60 -1.63 1.24", "O -1.14 -1.14 -1.66", "O -1.61 1.87 -1.28", "O 1.36 -3.27 -0.96", "O 1.22 1.65 1.70", "O -1.25 3.58 0.98", "Y -0.04 -2.83 -2.84"]}, "Bader_charges_and_volumes_in_r²SCAN": "Ta +1.52 e and 16.5 Å³; Y +2.06 e and 13.3 Å³", "elastic_dipole_eV": {"r²SCAN": [19.8, 3.1, 15.6, 3.3, 8.5, -4.7], "HSE06": [20.3, 3.3, 16.2, 4.0, 8.2, -4.4], "PBEsol": [19.4, 3.7, 15.9, 3.3, 7.8, -3.8]}, "relaxation_volume_Å3": {"r²SCAN": 13.8, "HSE06": 14.3, "PBEsol": 14.0}, "relaxation_volume_with_the_Fermi_level_at_the_conduction_band_Å3": {"r²SCAN": 22.5, "HSE06": 23.6, "PBEsol": 22.2}}, "hop": {"largest_moves_between_its_ends": "Ta by (-1.3, -1.3, 1.2) Å", "barrier_eV": {"r²SCAN": 2.4, "HSE06": 2.51, "PBEsol": 2.43}, "migration_dipole_eV": {"r²SCAN": [7.5, -9.2, 3.3, 3.3, 8.5, -4.7], "HSE06": [8.1, -8.9, 4.0, 4.0, 8.2, -4.4], "PBEsol": [7.0, -8.7, 3.6, 3.3, 7.8, -3.8]}, "migration_volume_Å3": {"r²SCAN": 0.6, "HSE06": 1.2, "PBEsol": 0.7}, "slopes_of_the_barrier": {"meV_per_%_of_biaxial_strain": {"(0 0 1)": {"r²SCAN": 51, "HSE06": 47, "PBEsol": 53}, "(0 1 0)": {"r²SCAN": -200, "HSE06": -208, "PBEsol": -195}, "(1 0 0)": {"r²SCAN": 134, "HSE06": 128, "PBEsol": 123}}, "meV_per_%_of_strain_under_uniaxial_stress": {"[1 1 0]": {"r²SCAN": 77, "HSE06": 72, "PBEsol": 67}, "[1 -1 0]": {"r²SCAN": -36, "HSE06": -34, "PBEsol": -24}, "[1 0 -1]": {"r²SCAN": 21, "HSE06": 14, "PBEsol": 16}, "[1 0 1]": {"r²SCAN": -182, "HSE06": -181, "PBEsol": -172}, "[0 1 -1]": {"r²SCAN": 94, "HSE06": 99, "PBEsol": 89}, "[0 1 1]": {"r²SCAN": 14, "HSE06": 4, "PBEsol": 10}}}, "classical_rates_with_an_assumed_prefactor_of_1e13_per_s": {"at_400_°C": {"log10_of_hops_per_s": {"r²SCAN": -5.0, "HSE06": -5.8, "PBEsol": -5.2}, "factor_at_1_GPa_of_pressure": {"r²SCAN": 0.94, "HSE06": 0.88, "PBEsol": 0.93}, "range_of_the_methods_in_decades": 0.8}}}, "agreement_of_the_methods": "Each of the defect's volumes and slopes has 3 methods. Of the 14 that aren't close to zero, they agree on every sign, and their range is a median 9% of the largest size.", "series_in_r²SCAN": {"hydrostatic_pressure": {"volume_change_%": [-1.5, 0.0, 1.5], "pressure_GPa": [2.31, 0.0, -2.16], "lowest_form": {"mean_distance_from_Ta_to_its_6_nearest_O_Å": [2.203, 2.209, 2.215]}, "saddle": {"mean_distance_from_Ta_to_its_3_nearest_O_Å": [2.066, 2.074, 2.08]}, "barrier_eV": [2.405, 2.399, 2.388]}, "biaxial_strain_on_(0 0 1)_unless_another_is_named": {"strain_%": [-2.0, -1.0, 0.0, 1.0, 2.0], "stress_GPa": [-4.7, -2.29, 0.0, 2.16, 4.2], "volume_change_per_unit_strain": 0.99, "lowest_form": {"mean_distance_from_Ta_to_its_6_nearest_O_Å": [2.2, 2.205, 2.209, 2.213, 2.217]}, "saddle": {"plane": ["(1 0 0)", "(1 0 0)", null, "(0 1 0)", "(0 1 0)"], "mean_distance_from_Ta_to_its_3_nearest_O_Å": [2.059, 2.067, 2.074, 2.076, 2.078]}, "barrier_eV": [2.123, 2.263, 2.399, 2.189, 1.963]}, "uniaxial_stress_along_[1 1 0]_unless_another_is_named": {"strain_%": [-1.0, 0.0, 1.0], "stress_GPa": [-1.81, 0.0, 1.76], "volume_change_per_unit_strain": 0.4, "lowest_form": {"direction": ["[1 -1 0]", null, "[1 1 0]"], "mean_distance_from_Ta_to_its_6_nearest_O_Å": [2.205, 2.209, 2.208]}, "saddle": {"direction": ["[0 1 -1]", null, "[1 0 1]"], "mean_distance_from_Ta_to_its_3_nearest_O_Å": [2.069, 2.074, 2.072]}, "barrier_eV": [2.317, 2.399, 2.235]}}, "run_times": ["r²SCAN relaxation and search for lower states of the perfect supercell, in the DFT code (160 atoms): 117 s on 16 vCPUs (AMD EPYC).", "r²SCAN relaxation and search for lower states, in the DFT code (161 atoms): 364 s on 16 vCPUs (Intel Xeon 6975P-C).", "r²SCAN relaxations and searches for lower states under strain of the perfect supercell, in the DFT code, 8 runs (160 atoms): 205 to 550 s each on 16 vCPUs (AMD EPYC).", "r²SCAN relaxations and searches for lower states under strain, in the DFT code (161 atoms): 2,669 s on 16 vCPUs (AMD EPYC 9755).", "r²SCAN saddle search and search for lower states, in the DFT code (161 atoms): 2,320 s on 16 vCPUs (AMD EPYC 9755).", "r²SCAN saddle searches and searches for lower states under strain, in the DFT code (161 atoms): 3,742 s on 16 vCPUs (Intel Xeon 6975P-C).", "HSE06 relaxation and search for lower states of the perfect supercell, in the DFT code (160 atoms): 39 s on one H200.", "HSE06 relaxation and search for lower states, in the DFT code (161 atoms): 42 s on one H100.", "HSE06 saddle search and search for lower states, in the DFT code (161 atoms): 83 s on one H100.", "PBEsol relaxation and search for lower states of the perfect supercell, in the DFT code (160 atoms): 136 s on 8 vCPUs (AMD EPYC).", "PBEsol relaxation and search for lower states, in the DFT code (161 atoms): 268 s on 8 vCPUs (AMD EPYC 9755).", "PBEsol saddle search and search for lower states, in the DFT code (161 atoms): 850 s on 8 vCPUs (AMD EPYC 9755)."]}